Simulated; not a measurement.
{"series": "Core levels after a step on α-cristobalite SiO₂(101) with 4.9 single silanols per nm²: first SiMe₂(NMe₂)₂ binds at O–H and loses NMe₂ as HNMe₂; and in this step O₃ enters a C–H bond of the grafted group's L", "what_changes": "which ligand L reacts", "about": "These values are gathered from the members' own records, and the series may have further members that aren't given here. A pair of members is compared in the methods that have both. The methods disagree on it if two put it in opposite orders, each by more than any stated margin, and it's otherwise too close to tell if one is within that margin. Signs are counted likewise. A percentage is null where the mean size is within the margin. Agreement between methods doesn't show that they're right.", "quantities": [{"quantity": "Si 2p3/2 binding energy from the clean face's vacuum level, in eV", "methods_and_checks": ["Plane-wave PAW DFT in VASP 6.6.1, as the difference of total energies with and without a core hole, corrected on a surface for the hole's periodic images. Each functional takes the same structure, which r²SCAN+rVV10 in our DFT code relaxed, mostly from a learned potential's proposal. Each element's binding energies are tied to one measured line, so the functionals' agreement on their size shows little, and it's their changes between members that test them. The runs have a frozen core, and on our test molecules r²SCAN's 2p shifts of Al, Si, P and S were on average 6 to 7% larger than all-electron PySCF's, by up to 0.6 eV, and some metals' were off by as large a share or more. A small shift whose initial- and final-state parts nearly cancel can be off by a larger one. A member with unlike atoms of an element gives the sort that its note names. Unless the quantity names an element, that atom can be of another element from one member to the next, as the one that binds comes first. Outside metals each face has its own zero, its vacuum level, so a change of binding energy between faces includes that of their potentials, and spectra wouldn't show it as it stands. Members can differ in their site and coverage, and their own records have the known errors."], "members": [{"member": "Me", "note": "2p3/2 of Si in C4H12NO3Si, bonded to N and 2 C, and to O of the surface; its sort is unchecked against measurements", "r²SCAN": 107.2, "HSE06": 107.24, "PBEsol": 107.11}, {"member": "NMe₂", "note": "2p3/2 of Si in C4H12NO3Si, bonded to N and 2 C, and to O of the surface; its sort is unchecked against measurements", "r²SCAN": 107.14, "HSE06": 107.18, "PBEsol": 107.05}], "agreement": {"margin": 0.1, "all methods": {"on_each_member's_sign": {"agree": 2, "disagree": 0}, "on_each_pair's_order": {"agree": 0, "disagree": 0, "too_close_to_tell": 1}}, "HSE06 against r²SCAN": {"on_each_member's_sign": {"agree": 2, "disagree": 0}, "on_each_pair's_order": {"agree": 0, "disagree": 0, "too_close_to_tell": 1}, "mean_difference": 0.04, "mean_absolute_difference_as_percent_of_the_mean_size": 0.0, "mean_absolute_difference_in_changes_between_members_as_percent_of_their_mean_size": null}, "PBEsol against r²SCAN": {"on_each_member's_sign": {"agree": 2, "disagree": 0}, "on_each_pair's_order": {"agree": 0, "disagree": 0, "too_close_to_tell": 1}, "mean_difference": -0.09, "mean_absolute_difference_as_percent_of_the_mean_size": 0.1, "mean_absolute_difference_in_changes_between_members_as_percent_of_their_mean_size": null}}}, {"quantity": "O 1s binding energy from the clean face's vacuum level, in eV", "methods_and_checks": ["Plane-wave PAW DFT in VASP 6.6.1, as the difference of total energies with and without a core hole, corrected on a surface for the hole's periodic images. Each functional takes the same structure, which r²SCAN+rVV10 in our DFT code relaxed, mostly from a learned potential's proposal. Each element's binding energies are tied to one measured line, so the functionals' agreement on their size shows little, and it's their changes between members that test them. The runs have a frozen core, and on our test molecules r²SCAN's 2p shifts of Al, Si, P and S were on average 6 to 7% larger than all-electron PySCF's, by up to 0.6 eV, and some metals' were off by as large a share or more. A small shift whose initial- and final-state parts nearly cancel can be off by a larger one. A member with unlike atoms of an element gives the sort that its note names. Unless the quantity names an element, that atom can be of another element from one member to the next, as the one that binds comes first. Outside metals each face has its own zero, its vacuum level, so a change of binding energy between faces includes that of their potentials, and spectra wouldn't show it as it stands. Members can differ in their site and coverage, and their own records have the known errors."], "members": [{"member": "Me", "note": "1s of O in C4H12NO3Si, bonded to H and O; its own record has a doubt; its sort is unchecked against measurements. Its energy was slow to settle, probably as electrons drifted into a level that the hole pulls down, so every functional's value may include some or all of that transfer.", "r²SCAN": 539.54, "HSE06": 539.66, "PBEsol": 539.46}, {"member": "NMe₂", "note": "1s of O in C4H12NO3Si, bonded to H and O; its own record has a doubt; its sort is unchecked against measurements. Its energy was slow to settle, probably as electrons drifted into a level that the hole pulls down, so every functional's value may include some or all of that transfer.", "r²SCAN": 539.63, "HSE06": 539.75, "PBEsol": 539.61}], "agreement": {"margin": 0.1, "all methods": {"on_each_member's_sign": {"agree": 2, "disagree": 0}, "on_each_pair's_order": {"agree": 0, "disagree": 0, "too_close_to_tell": 1}}, "HSE06 against r²SCAN": {"on_each_member's_sign": {"agree": 2, "disagree": 0}, "on_each_pair's_order": {"agree": 0, "disagree": 0, "too_close_to_tell": 1}, "mean_difference": 0.12, "mean_absolute_difference_as_percent_of_the_mean_size": 0.0, "mean_absolute_difference_in_changes_between_members_as_percent_of_their_mean_size": null}, "PBEsol against r²SCAN": {"on_each_member's_sign": {"agree": 2, "disagree": 0}, "on_each_pair's_order": {"agree": 0, "disagree": 0, "too_close_to_tell": 1}, "mean_difference": -0.05, "mean_absolute_difference_as_percent_of_the_mean_size": 0.0, "mean_absolute_difference_in_changes_between_members_as_percent_of_their_mean_size": null}}}, {"quantity": "N 1s binding energy from the clean face's vacuum level, in eV", "methods_and_checks": ["Plane-wave PAW DFT in VASP 6.6.1, as the difference of total energies with and without a core hole, corrected on a surface for the hole's periodic images. Each functional takes the same structure, which r²SCAN+rVV10 in our DFT code relaxed, mostly from a learned potential's proposal. Each element's binding energies are tied to one measured line, so the functionals' agreement on their size shows little, and it's their changes between members that test them. The runs have a frozen core, and on our test molecules r²SCAN's 2p shifts of Al, Si, P and S were on average 6 to 7% larger than all-electron PySCF's, by up to 0.6 eV, and some metals' were off by as large a share or more. A small shift whose initial- and final-state parts nearly cancel can be off by a larger one. A member with unlike atoms of an element gives the sort that its note names. Unless the quantity names an element, that atom can be of another element from one member to the next, as the one that binds comes first. Outside metals each face has its own zero, its vacuum level, so a change of binding energy between faces includes that of their potentials, and spectra wouldn't show it as it stands. Members can differ in their site and coverage, and their own records have the known errors."], "members": [{"member": "Me", "note": "1s of N in C4H12NO3Si, bonded to 2 C and Si; its sort is unchecked against measurements", "r²SCAN": 404.5, "HSE06": 404.56, "PBEsol": 404.65}, {"member": "NMe₂", "note": "1s of N in C4H12NO3Si, bonded to 2 C and Si; its sort is unchecked against measurements", "r²SCAN": 404.74, "HSE06": 404.82, "PBEsol": 404.87}], "agreement": {"margin": 0.1, "all methods": {"on_each_member's_sign": {"agree": 2, "disagree": 0}, "on_each_pair's_order": {"agree": 1, "disagree": 0}}, "HSE06 against r²SCAN": {"on_each_member's_sign": {"agree": 2, "disagree": 0}, "on_each_pair's_order": {"agree": 1, "disagree": 0}, "mean_difference": 0.07, "mean_absolute_difference_as_percent_of_the_mean_size": 0.0, "mean_absolute_difference_in_changes_between_members_as_percent_of_their_mean_size": 8.3}, "PBEsol against r²SCAN": {"on_each_member's_sign": {"agree": 2, "disagree": 0}, "on_each_pair's_order": {"agree": 1, "disagree": 0}, "mean_difference": 0.14, "mean_absolute_difference_as_percent_of_the_mean_size": 0.0, "mean_absolute_difference_in_changes_between_members_as_percent_of_their_mean_size": 8.3}}}, {"quantity": "C 1s binding energy from the clean face's vacuum level, in eV", "methods_and_checks": ["Plane-wave PAW DFT in VASP 6.6.1, as the difference of total energies with and without a core hole, corrected on a surface for the hole's periodic images. Each functional takes the same structure, which r²SCAN+rVV10 in our DFT code relaxed, mostly from a learned potential's proposal. Each element's binding energies are tied to one measured line, so the functionals' agreement on their size shows little, and it's their changes between members that test them. The runs have a frozen core, and on our test molecules r²SCAN's 2p shifts of Al, Si, P and S were on average 6 to 7% larger than all-electron PySCF's, by up to 0.6 eV, and some metals' were off by as large a share or more. A small shift whose initial- and final-state parts nearly cancel can be off by a larger one. A member with unlike atoms of an element gives the sort that its note names. Unless the quantity names an element, that atom can be of another element from one member to the next, as the one that binds comes first. Outside metals each face has its own zero, its vacuum level, so a change of binding energy between faces includes that of their potentials, and spectra wouldn't show it as it stands. Members can differ in their site and coverage, and their own records have the known errors."], "members": [{"member": "Me", "note": "1s of C in C4H12NO3Si, bonded to 3 H and N; its sort is unchecked against measurements", "r²SCAN": 291.19, "HSE06": 291.21, "PBEsol": 291.13}, {"member": "NMe₂", "note": "1s of C in C4H12NO3Si, bonded to 3 H and N; its sort is unchecked against measurements", "r²SCAN": 291.52, "HSE06": 291.56, "PBEsol": 291.46}], "agreement": {"margin": 0.1, "all methods": {"on_each_member's_sign": {"agree": 2, "disagree": 0}, "on_each_pair's_order": {"agree": 1, "disagree": 0}}, "HSE06 against r²SCAN": {"on_each_member's_sign": {"agree": 2, "disagree": 0}, "on_each_pair's_order": {"agree": 1, "disagree": 0}, "mean_difference": 0.03, "mean_absolute_difference_as_percent_of_the_mean_size": 0.0, "mean_absolute_difference_in_changes_between_members_as_percent_of_their_mean_size": 6.1}, "PBEsol against r²SCAN": {"on_each_member's_sign": {"agree": 2, "disagree": 0}, "on_each_pair's_order": {"agree": 1, "disagree": 0}, "mean_difference": -0.06, "mean_absolute_difference_as_percent_of_the_mean_size": 0.0, "mean_absolute_difference_in_changes_between_members_as_percent_of_their_mean_size": 0.0}}}, {"quantity": "shift from the substrate's own line, of a surface atom that the species has changed, in eV", "methods_and_checks": ["Plane-wave PAW DFT in VASP 6.6.1, as the difference of total energies with and without a core hole, corrected on a surface for the hole's periodic images. Each functional takes the same structure, which r²SCAN+rVV10 in our DFT code relaxed, mostly from a learned potential's proposal. Each element's binding energies are tied to one measured line, so the functionals' agreement on their size shows little, and it's their changes between members that test them. The runs have a frozen core, and on our test molecules r²SCAN's 2p shifts of Al, Si, P and S were on average 6 to 7% larger than all-electron PySCF's, by up to 0.6 eV, and some metals' were off by as large a share or more. A small shift whose initial- and final-state parts nearly cancel can be off by a larger one. A member with unlike atoms of an element gives the sort that its note names. Unless the quantity names an element, that atom can be of another element from one member to the next, as the one that binds comes first. Outside metals each face has its own zero, its vacuum level, so a change of binding energy between faces includes that of their potentials, and spectra wouldn't show it as it stands. Members can differ in their site and coverage, and their own records have the known errors."], "members": [{"member": "Me", "note": "1s of surface O bonded to Si, and to Si of the species; its sort is unchecked against measurements", "r²SCAN": -0.17, "HSE06": -0.19, "PBEsol": -0.15}, {"member": "NMe₂", "note": "1s of surface O bonded to Si, and to Si of the species; its sort is unchecked against measurements", "r²SCAN": -0.18, "HSE06": -0.2, "PBEsol": -0.15}], "agreement": {"margin": 0.1, "all methods": {"on_each_member's_sign": {"agree": 2, "disagree": 0}, "on_each_pair's_order": {"agree": 0, "disagree": 0, "too_close_to_tell": 1}}, "HSE06 against r²SCAN": {"on_each_member's_sign": {"agree": 2, "disagree": 0}, "on_each_pair's_order": {"agree": 0, "disagree": 0, "too_close_to_tell": 1}, "mean_difference": -0.02, "mean_absolute_difference_as_percent_of_the_mean_size": 11.4, "mean_absolute_difference_in_changes_between_members_as_percent_of_their_mean_size": null}, "PBEsol against r²SCAN": {"on_each_member's_sign": {"agree": 2, "disagree": 0}, "on_each_pair's_order": {"agree": 0, "disagree": 0, "too_close_to_tell": 1}, "mean_difference": 0.025, "mean_absolute_difference_as_percent_of_the_mean_size": 14.3, "mean_absolute_difference_in_changes_between_members_as_percent_of_their_mean_size": null}}}]}